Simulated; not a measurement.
{"formula": "LaBiO4", "space_group": "I4_1/a", "property": "Seebeck coefficient against doping and temperature", "of": {"carriers": "holes"}, "method": {"name": "Boltzmann equation at a constant relaxation time, on r²SCAN's bands with spin–orbit coupling", "program": "The DFT code and BoltzTraP2 26.3.1", "known_error": "In our only tests with gaps over 1 eV in r²SCAN, on three oxides and TiCoSb, whose gaps reach 2.2 eV, it fell short of all 14 measured coefficients, typically by a third."}, "notes": ["BoltzTraP2 interpolated the bands from 115 k-points that symmetry leaves distinct, and misses further points near the edges by about 2 meV.", "Each mass is that of one parabolic band with as many holes and the same conductivity or Seebeck coefficient.", "The values without an axis are for grains of all orientations side by side.", "While one sign of carrier conducts, the coefficient depends on how the relaxation time changes with energy, and not on its length. The second set of values has scattering in proportion to the density of states, which in doped crystals missed measurements by more, nearly always falling short, and sometimes had the wrong sign.", "Doping only moves the Fermi level in the static crystal's bands, which is crude at 10²¹ per cm³. Phonon drag and polarons are left out, and whether the crystal can be so doped or so heated isn't calculated.", "The remaining notes are on the crystal's structure and ground state.", "The gap in r²SCAN is typically 20 to 30% too narrow, by our tests."], "caution": "Some of these results are doubtful; see the notes after them.", "structure": {"origin_choice": 2, "cell": {"a": 5.54, "c": 11.72}, "sites": [["La", "4a", 0, 0.25, 0.125], ["Bi", "4b", 0, 0.25, 0.625], ["O", "16f", 0.1842, 0.002, 0.7165]], "relaxed_in": "r²SCAN", "starting_structure": "a guess, made by putting other elements into another crystal's structure, and relaxing or resizing it with learned potentials"}, "values": {"net_doping_per_cm3": [1e+18, 1e+19, 1e+20, 1e+21], "seebeck_coefficient_microvolt_per_K": {"300 K": [769, 570, 372, 176], "600 K": [826, 628, 430, 231], "900 K": [862, 668, 470, 273]}, "seebeck_coefficient_with_scattering_by_density_of_states_microvolt_per_K": {"300 K": [721, 523, 325, 135], "600 K": [800, 601, 403, 208], "900 K": [576, 650, 455, 259]}, "seebeck_coefficient_by_axis_microvolt_per_K": {"a": {"300 K": [768, 570, 372, 178], "600 K": [842, 644, 446, 250], "900 K": [883, 691, 493, 296]}, "c": {"300 K": [770, 571, 373, 175], "600 K": [812, 613, 414, 214], "900 K": [838, 643, 444, 245]}}, "conductivity_over_relaxation_time_1e18_per_ohm_m_s": {"300 K": [0.0063, 0.063, 0.63, 5.7], "600 K": [0.0038, 0.038, 0.38, 3.5], "900 K": [0.0028, 0.027, 0.27, 2.6]}, "conductivity_over_relaxation_time_by_axis_1e18_per_ohm_m_s": {"a": {"300 K": [0.0043, 0.043, 0.42, 3.8], "600 K": [0.0028, 0.028, 0.27, 2.6], "900 K": [0.0022, 0.022, 0.22, 2.1]}, "c": {"300 K": [0.01, 0.1, 1.0, 9.5], "600 K": [0.006, 0.06, 0.59, 5.5], "900 K": [0.0039, 0.039, 0.39, 3.6]}}, "undoped_seebeck_coefficient_microvolt_per_K": {"900 K": -806}, "undoped_seebeck_coefficient_with_scattering_by_density_of_states_microvolt_per_K": {"900 K": -870}, "undoped_seebeck_coefficient_by_axis_microvolt_per_K": {"a": {"900 K": -838}, "c": {"900 K": -739}}, "undoped_conductivity_over_relaxation_time_1e18_per_ohm_m_s": {"900 K": 0.00054}, "undoped_conductivity_over_relaxation_time_by_axis_1e18_per_ohm_m_s": {"a": {"900 K": 0.00055}, "c": {"900 K": 0.00052}}, "undoped_carriers_of_each_sign_per_cm3": {"900 K": 1.2e+16}, "fermi_level_below_the_valence_band_top_eV": {"300 K": [-0.18, -0.12, -0.06, 0.01], "600 K": [-0.41, -0.29, -0.17, -0.05], "900 K": [-0.66, -0.48, -0.3, -0.12]}, "conductivity_mass_in_electron_masses": {"300 K": [4.4, 4.5, 4.5, 4.9], "600 K": [7.4, 7.4, 7.4, 8.0], "900 K": [10, 10, 10, 11]}, "seebeck_mass_in_electron_masses": {"300 K": [8.4, 8.4, 8.4, 7.8], "600 K": [6.6, 6.6, 6.6, 6.3], "900 K": [6.0, 6.0, 6.0, 5.9]}, "highest_power_factor_over_relaxation_time_1e10_W_per_m_K2_s": {"300 K": 18, "600 K": 19, "900 K": 19}, "doping_at_that_power_factor_per_cm3": {"300 K": 9e+20, "600 K": 1e+21, "900 K": 1e+21}, "seebeck_coefficient_at_that_power_factor_microvolt_per_K": {"300 K": 186, "600 K": 231, "900 K": 273}, "gap_of_these_bands_eV": 1.66}, "ground_state": {"method": "r²SCAN", "program": "dft", "energy_above_hull_meV_per_atom": 27, "magnetic_order": "none"}, "notes_on_the_results": {"notes": ["The bands have a gap of 1.66 eV, against a gap of 1.63 eV without spin–orbit coupling. r²SCAN puts empty f bands too low and filled ones too high, so these results would be unreliable if the narrow f bands of La lay near a band edge, which this calculation doesn't tell.", "Within 0.3 eV of their top, the valence bands have maxima at a point near k = (0.54, 0.07, 0) (4 valleys), at the zone-boundary point k = (0, 0, 1) (one valley, 0.10 eV lower), at a point near k = (0.6, 0.39, 0.01) (4 valleys, 0.16 eV lower), at Γ (one valley, 0.16 eV lower) and further off at other points. Here k is in the reciprocal axes of the conventional cell. Valleys with a barrier of under 15 meV between them count as one.", "At 900 K and light doping, the undoped crystal's own electrons and holes shrink the second set's values, which then hang on the gap.", "The undoped values hang on the gap, and the coefficient above all on the assumption that electrons and holes have the same relaxation time. At 900 K they hold only for a perfect crystal, since a real one's defects can outnumber so few carriers. At 900 K the coefficient can be tens of μV/K off, since the sums count no state over 18 kT from the Fermi level. At 300 and 600 K the gap is too wide for the sums to give them.", "The highest power factor is sought among the dopings of 10¹⁷ to 10²¹ per cm³ that give the coefficient the carriers' own sign, and leave the Fermi level within 0.5 eV of the gap. At 600 and 900 K it is still rising at one of those limits.", "The remaining notes are on the crystal's structure and ground state.", "The crystal lies 27 meV per atom above another structure of this formula, one from our own calculations in space group P2_1/c."]}, "run_times": {"this_property": ["r²SCAN+SOC single point with band energies, 3 runs (12 atoms, 4×4×4 k-mesh): from 9 s (bands at 21 k-points) to 17 s (bands at 100 k-points) on 16 vCPUs (AMD EPYC), summing to 40 s.", "BoltzTraP2, band interpolation and Boltzmann transport (12 atoms, 14 bands, 115 irreducible k-points): 7 s on 4 vCPUs (Intel Xeon).", "BoltzTraP2, band interpolation and search for valleys (12 atoms, 14 bands, 115 irreducible k-points): 3 s on 4 vCPUs (Intel Xeon).", "Together these used 11 vCPU-minutes."]}}